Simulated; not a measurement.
{"material": "amorphous Zr₀.₈Ga₀.₂O₁.₉ on 4H-SiC", "family": "amorphous insulators on GaN and silicon carbide", "design": {"channel": "4H-SiC", "host": "Zr", "guest": "Ga", "share": 0.2, "nitrogen": 0}, "what": "one periodic stack of amorphous Zr₀.₈Ga₀.₂O₁.₉ and 4H-SiC(0001), with two interfaces", "formula": "Ga6Zr24C120H24O69Si120", "method": "Quenched from the melt with the learned potential PET-MAD, and partly relaxed in r²SCAN with the channel's inner planes held. The barriers use this stack's line-up, HSE06 edges for the channel, and dielectric-dependent PBE0 edges for the vibrating glass. The channel is two mirrored halves, whose backs are capped with hydrogen and face each other across a gap.", "check_against_measurements": {"summary": "Barriers for holes were compared with 18 photoemission values from three groups, mostly of simple oxides on GaN. A change of insulator within one group's values was 0.63 eV off, against 1.03 eV for predicting no change, but among the metal oxides alone it was hardly better than predicting no change. Barriers for electrons failed the same check (1.6 eV off, no better than no change), and oxynitrides, the interface's own dipole and the other properties are unchecked.", "properties": {"barrier for holes": {"bar": "missed, with an error in a change of 0.63 eV, where 0.5 was allowed and predicting no change gives 1.03", "least_change_taken_as_resolved": "0.65 eV"}}, "failed": {"barrier for electrons": "an error in a change of 1.63 eV, against a bar of 0.50 and 1.60 for predicting no change"}}, "known_limit": "Against 12 measured cases on GaN and SiC, ten of this method's conduction edges were within about 0.8 eV, as often high as low. MgO's was about 3 eV too low, and that of an oxide of Al and Ti 1.5 eV too high. So a change in the barrier for electrons between insulators was no better than predicting none.", "caveats": ["By our own rule, a cell is partly crystallised if its cations' strongest Bragg peak is over half a perfect crystal's. Glassy ones have 0.15 to 0.4 of it, and some lie between.", "The hybrid's gaps of these glasses can miss those of real films by about 2 eV either way. Silica's is 9.9 eV against a measured 8.9 (Afanas'ev and Stesmans, 2000), and MgO's barriers on GaN are 2.3 eV for holes and 0.1 for electrons, against a measured 1.2 and 2.8 (Supardan and colleagues, 2019)."], "quench_ps": 13.8, "partly_crystallised": false, "strongest_bragg_peak_of_the_cations": 0.225, "barriers_ev": {"electrons": 0.369, "holes": 2.027}, "r2scan_gap_at_one_k_point_ev": 3.022, "largest_force_left_ev_angstrom": 0.04, "structure_from_learned_potential": {"lattice_angstrom": [[9.228, 5.328, 0.0], [-9.228, 5.328, 0.0], [0.0, 0.0, 43.771]], "sites_fractional": [["Si", 0.9986, 0.5021, 0.6258], ["Si", 0.1636, 0.8371, 0.6255], ["Si", 0.9983, 0.0031, 0.6273], ["Si", 0.1655, 0.3338, 0.6253], ["Si", 0.3326, 0.6695, 0.6265], ["Si", 0.3302, 0.1688, 0.6264], ["Si", 0.4988, 0.504, 0.6269], ["Si", 0.6643, 0.8363, 0.6276], ["Si", 0.4962, 0.0041, 0.6259], ["Si", 0.6679, 0.335, 0.6258], ["Si", 0.8335, 0.671, 0.6268], ["Si", 0.83, 0.1673, 0.6245], ["C", 0.1659, 0.6695, 0.6123], ["C", 0.3308, 0.0027, 0.6114], ["C", 0.1645, 0.1665, 0.6115], ["C", 0.3322, 0.5031, 0.6119], ["C", 0.4986, 0.8368, 0.6125], ["C", 0.4995, 0.3358, 0.6128], ["C", 0.6658, 0.6701, 0.6127], ["C", 0.8317, 0.0007, 0.6122], ["C", 0.6637, 0.1673, 0.611], ["C", 0.8325, 0.5031, 0.6119], ["C", 0.9984, 0.8373, 0.6118], ["C", 0.9983, 0.3348, 0.6114], ["Si", 0.1666, 0.6671, 0.5688], ["Si", 0.3328, 0.0005, 0.5685], ["Si", 0.1661, 0.166, 0.5686], ["Si", 0.3333, 0.5008, 0.5687], ["Si", 0.4999, 0.8339, 0.569], ["Si", 0.4999, 0.3339, 0.5691], ["Si", 0.6666, 0.6674, 0.5692], ["Si", 0.8331, 0.9996, 0.5688], ["Si", 0.6659, 0.1665, 0.5682], ["Si", 0.833, 0.5006, 0.5687], ["Si", 0.9997, 0.8343, 0.5687], ["Si", 0.9997, 0.3336, 0.5684], ["C", 0.1667, 0.5, 0.5543], ["C", 0.3333, 0.8333, 0.5543], ["C", 0.1667, 1.0, 0.5543], ["C", 0.3333, 0.3333, 0.5543], ["C", 0.5, 0.6667, 0.5543], ["C", 0.5, 0.1667, 0.5543], ["C", 0.6667, 0.5, 0.5543], ["C", 0.8333, 0.8333, 0.5543], ["C", 0.6667, 1.0, 0.5543], ["C", 0.8333, 0.3333, 0.5543], ["C", 0.0, 0.6667, 0.5543], ["C", 0.0, 0.1667, 0.5543], ["Si", 0.1667, 0.5, 0.511], ["Si", 0.3333, 0.8333, 0.511], ["Si", 0.1667, 1.0, 0.511], ["Si", 0.3333, 0.3333, 0.511], ["Si", 0.5, 0.6667, 0.511], ["Si", 0.5, 0.1667, 0.511], ["Si", 0.6667, 0.5, 0.511], ["Si", 0.8333, 0.8333, 0.511], ["Si", 0.6667, 1.0, 0.511], ["Si", 0.8333, 0.3333, 0.511], ["Si", 0.0, 0.6667, 0.511], ["Si", 0.0, 0.1667, 0.511], ["C", 0.1667, 0.6667, 0.4966], ["C", 0.3333, 0.0, 0.4966], ["C", 0.1667, 0.1667, 0.4966], ["C", 0.3333, 0.5, 0.4966], ["C", 0.5, 0.8333, 0.4966], ["C", 0.5, 0.3333, 0.4966], ["C", 0.6667, 0.6667, 0.4966], ["C", 0.8333, 0.0, 0.4966], ["C", 0.6667, 0.1667, 0.4966], ["C", 0.8333, 0.5, 0.4966], ["C", 0.0, 0.8333, 0.4966], ["C", 0.0, 0.3333, 0.4966], ["Si", 0.1667, 0.6667, 0.4535], ["Si", 0.3333, 0.0, 0.4535], ["Si", 0.1667, 0.1667, 0.4535], ["Si", 0.3333, 0.5, 0.4535], ["Si", 0.5, 0.8333, 0.4535], ["Si", 0.5, 0.3333, 0.4535], ["Si", 0.6667, 0.6667, 0.4535], ["Si", 0.8333, 0.0, 0.4535], ["Si", 0.6667, 0.1667, 0.4535], ["Si", 0.8333, 0.5, 0.4535], ["Si", 0.0, 0.8333, 0.4535], ["Si", 0.0, 0.3333, 0.4535], ["C", 1.0, 0.5, 0.4393], ["C", 0.1667, 0.8333, 0.4393], ["C", 0.0, 0.0, 0.4393], ["C", 0.1667, 0.3333, 0.4393], ["C", 0.3333, 0.6667, 0.4393], ["C", 0.3333, 0.1667, 0.4393], ["C", 0.5, 0.5, 0.4393], ["C", 0.6667, 0.8333, 0.4393], ["C", 0.5, 1.0, 0.4393], ["C", 0.6667, 0.3333, 0.4393], ["C", 0.8333, 0.6667, 0.4393], ["C", 0.8333, 0.1667, 0.4393], ["Si", 1.0, 0.5, 0.396], ["Si", 0.1667, 0.8333, 0.396], ["Si", 0.0, 0.0, 0.396], ["Si", 0.1667, 0.3333, 0.396], ["Si", 0.3333, 0.6667, 0.396], ["Si", 0.3333, 0.1667, 0.396], ["Si", 0.5, 0.5, 0.396], ["Si", 0.6667, 0.8333, 0.396], ["Si", 0.5, 1.0, 0.396], ["Si", 0.6667, 0.3333, 0.396], ["Si", 0.8333, 0.6667, 0.396], ["Si", 0.8333, 0.1667, 0.396], ["C", 0.1667, 0.6667, 0.3816], ["C", 0.3333, 0.0, 0.3816], ["C", 0.1667, 0.1667, 0.3816], ["C", 0.3333, 0.5, 0.3816], ["C", 0.5, 0.8333, 0.3816], ["C", 0.5, 0.3333, 0.3816], ["C", 0.6667, 0.6667, 0.3816], ["C", 0.8333, 0.0, 0.3816], ["C", 0.6667, 0.1667, 0.3816], ["C", 0.8333, 0.5, 0.3816], ["C", 0.0, 0.8333, 0.3816], ["C", 0.0, 0.3333, 0.3816], ["H", 0.1667, 0.6667, 0.3571], ["H", 0.3333, 0.0, 0.3571], ["H", 0.1667, 0.1667, 0.3571], ["H", 0.3333, 0.5, 0.3571], ["H", 0.5, 0.8333, 0.3571], ["H", 0.5, 0.3333, 0.3571], ["H", 0.6667, 0.6667, 0.3571], ["H", 0.8333, 0.0, 0.3571], ["H", 0.6667, 0.1667, 0.3571], ["H", 0.8333, 0.5, 0.3571], ["H", 0.0, 0.8333, 0.3571], ["H", 0.0, 0.3333, 0.3571], ["Si", 0.9992, 0.5042, 0.0014], ["Si", 0.1673, 0.8372, 0.9994], ["Si", 1.0, 0.0005, 0.9997], ["Si", 0.1667, 0.3419, 0.9976], ["Si", 0.3354, 0.669, 0.9997], ["Si", 0.3325, 0.1679, 0.9997], ["Si", 0.4987, 0.5045, 0.0005], ["Si", 0.6703, 0.8388, 0.9996], ["Si", 0.4997, 0.9998, 0.9974], ["Si", 0.6679, 0.3369, 0.9993], ["Si", 0.831, 0.6672, 0.0011], ["Si", 0.8368, 0.1711, 0.999], ["C", 0.1689, 0.6704, 0.0138], ["C", 0.3352, 0.0026, 0.0134], ["C", 0.1662, 0.1713, 0.0125], ["C", 0.3322, 0.5021, 0.0142], ["C", 0.5016, 0.8358, 0.0137], ["C", 0.5002, 0.3363, 0.0139], ["C", 0.6657, 0.6701, 0.0142], ["C", 0.8353, 0.0042, 0.014], ["C", 0.6672, 0.168, 0.0124], ["C", 0.8318, 0.5014, 0.015], ["C", 0.9999, 0.8349, 0.0148], ["C", 0.0005, 0.3363, 0.0142], ["Si", 0.1674, 0.6676, 0.0573], ["Si", 0.334, 0.0004, 0.0569], ["Si", 0.1666, 0.1678, 0.0567], ["Si", 0.3327, 0.5, 0.0574], ["Si", 0.5002, 0.8339, 0.0571], ["Si", 0.5001, 0.3337, 0.0572], ["Si", 0.6662, 0.6674, 0.0575], ["Si", 0.8336, 0.0008, 0.0573], ["Si", 0.6666, 0.1666, 0.0566], ["Si", 0.8328, 0.4999, 0.0578], ["Si", 0.0002, 0.8337, 0.0575], ["Si", 0.0002, 0.3334, 0.0573], ["C", 0.1667, 0.5, 0.0718], ["C", 0.3333, 0.8333, 0.0718], ["C", 0.1667, 1.0, 0.0718], ["C", 0.3333, 0.3333, 0.0718], ["C", 0.5, 0.6667, 0.0718], ["C", 0.5, 0.1667, 0.0718], ["C", 0.6667, 0.5, 0.0718], ["C", 0.8333, 0.8333, 0.0718], ["C", 0.6667, 1.0, 0.0718], ["C", 0.8333, 0.3333, 0.0718], ["C", 0.0, 0.6667, 0.0718], ["C", 0.0, 0.1667, 0.0718], ["Si", 0.1667, 0.5, 0.115], ["Si", 0.3333, 0.8333, 0.115], ["Si", 0.1667, 1.0, 0.115], ["Si", 0.3333, 0.3333, 0.115], ["Si", 0.5, 0.6667, 0.115], ["Si", 0.5, 0.1667, 0.115], ["Si", 0.6667, 0.5, 0.115], ["Si", 0.8333, 0.8333, 0.115], ["Si", 0.6667, 1.0, 0.115], ["Si", 0.8333, 0.3333, 0.115], ["Si", 0.0, 0.6667, 0.115], ["Si", 0.0, 0.1667, 0.115], ["C", 0.1667, 0.6667, 0.1295], ["C", 0.3333, 0.0, 0.1295], ["C", 0.1667, 0.1667, 0.1295], ["C", 0.3333, 0.5, 0.1295], ["C", 0.5, 0.8333, 0.1295], ["C", 0.5, 0.3333, 0.1295], ["C", 0.6667, 0.6667, 0.1295], ["C", 0.8333, 0.0, 0.1295], ["C", 0.6667, 0.1667, 0.1295], ["C", 0.8333, 0.5, 0.1295], ["C", 0.0, 0.8333, 0.1295], ["C", 0.0, 0.3333, 0.1295], ["Si", 0.1667, 0.6667, 0.1726], ["Si", 0.3333, 0.0, 0.1726], ["Si", 0.1667, 0.1667, 0.1726], ["Si", 0.3333, 0.5, 0.1726], ["Si", 0.5, 0.8333, 0.1726], ["Si", 0.5, 0.3333, 0.1726], ["Si", 0.6667, 0.6667, 0.1726], ["Si", 0.8333, 0.0, 0.1726], ["Si", 0.6667, 0.1667, 0.1726], ["Si", 0.8333, 0.5, 0.1726], ["Si", 0.0, 0.8333, 0.1726], ["Si", 0.0, 0.3333, 0.1726], ["C", 1.0, 0.5, 0.1868], ["C", 0.1667, 0.8333, 0.1868], ["C", 0.0, 0.0, 0.1868], ["C", 0.1667, 0.3333, 0.1868], ["C", 0.3333, 0.6667, 0.1868], ["C", 0.3333, 0.1667, 0.1868], ["C", 0.5, 0.5, 0.1868], ["C", 0.6667, 0.8333, 0.1868], ["C", 0.5, 1.0, 0.1868], ["C", 0.6667, 0.3333, 0.1868], ["C", 0.8333, 0.6667, 0.1868], ["C", 0.8333, 0.1667, 0.1868], ["Si", 1.0, 0.5, 0.2301], ["Si", 0.1667, 0.8333, 0.2301], ["Si", 0.0, 0.0, 0.2301], ["Si", 0.1667, 0.3333, 0.2301], ["Si", 0.3333, 0.6667, 0.2301], ["Si", 0.3333, 0.1667, 0.2301], ["Si", 0.5, 0.5, 0.2301], ["Si", 0.6667, 0.8333, 0.2301], ["Si", 0.5, 1.0, 0.2301], ["Si", 0.6667, 0.3333, 0.2301], ["Si", 0.8333, 0.6667, 0.2301], ["Si", 0.8333, 0.1667, 0.2301], ["C", 0.1667, 0.6667, 0.2445], ["C", 0.3333, 0.0, 0.2445], ["C", 0.1667, 0.1667, 0.2445], ["C", 0.3333, 0.5, 0.2445], ["C", 0.5, 0.8333, 0.2445], ["C", 0.5, 0.3333, 0.2445], ["C", 0.6667, 0.6667, 0.2445], ["C", 0.8333, 0.0, 0.2445], ["C", 0.6667, 0.1667, 0.2445], ["C", 0.8333, 0.5, 0.2445], ["C", 0.0, 0.8333, 0.2445], ["C", 0.0, 0.3333, 0.2445], ["H", 0.1667, 0.6667, 0.2689], ["H", 0.3333, 0.0, 0.2689], ["H", 0.1667, 0.1667, 0.2689], ["H", 0.3333, 0.5, 0.2689], ["H", 0.5, 0.8333, 0.2689], ["H", 0.5, 0.3333, 0.2689], ["H", 0.6667, 0.6667, 0.2689], ["H", 0.8333, 0.0, 0.2689], ["H", 0.6667, 0.1667, 0.2689], ["H", 0.8333, 0.5, 0.2689], ["H", 0.0, 0.8333, 0.2689], ["H", 0.0, 0.3333, 0.2689], ["Zr", 0.4066, 0.3718, 0.7575], ["Zr", 0.8734, 0.3395, 0.6923], ["O", 0.6196, 0.1432, 0.776], ["O", 0.1088, 0.006, 0.7184], ["O", 0.4954, 0.5161, 0.6639], ["Zr", 0.049, 0.6653, 0.7601], ["O", 0.1728, 0.2331, 0.7469], ["O", 0.7453, 0.6969, 0.789], ["O", 0.6208, 0.8612, 0.7797], ["O", 0.1585, 0.8417, 0.9625], ["Zr", 0.6389, 0.2109, 0.8726], ["Zr", 0.5052, 0.1933, 0.6944], ["O", 0.5422, 0.2951, 0.8967], ["O", 0.0559, 0.4471, 0.8457], ["O", 0.3965, 0.7092, 0.8383], ["Zr", 0.4491, 0.6099, 0.6985], ["O", 0.5534, 0.5736, 0.7351], ["Zr", 0.1846, 0.2143, 0.6974], ["O", 0.9962, 0.0067, 0.6657], ["O", 0.4155, 0.0161, 0.7213], ["O", 0.8319, 0.3349, 0.8927], ["O", 0.3409, 0.6821, 0.6646], ["O", 0.3132, 0.1704, 0.7832], ["Zr", 0.9597, 0.3652, 0.932], ["O", 0.229, 0.3493, 0.8493], ["Zr", 0.1082, 0.0295, 0.7667], ["O", 0.1685, 0.3243, 0.6618], ["O", 0.5194, 0.9878, 0.8592], ["O", 0.1067, 0.8497, 0.7783], ["O", 0.6726, 0.3035, 0.8321], ["O", 0.4896, 0.5024, 0.9625], ["Zr", 0.2421, 0.5242, 0.8197], ["O", 0.989, 0.987, 0.9623], ["Zr", 0.01, 0.5955, 0.8684], ["O", 0.1389, 0.7523, 0.7175], ["Ga", 0.3162, 0.5184, 0.9322], ["O", 0.3386, 0.1742, 0.9619], ["O", 0.8531, 0.6096, 0.8498], ["O", 0.4794, 0.0116, 0.6637], ["O", 0.1745, 0.7669, 0.851], ["O", 0.1622, 0.8409, 0.6632], ["Zr", 0.8086, 0.0051, 0.6959], ["O", 0.8548, 0.1795, 0.9605], ["O", 0.6627, 0.8464, 0.6653], ["O", 0.8185, 0.8478, 0.7191], ["O", 0.1654, 0.3685, 0.96], ["Ga", 0.5147, 0.8388, 0.9412], ["O", 0.2744, 0.45, 0.7159], ["Zr", 0.5296, 0.9412, 0.756], ["O", 0.2966, 0.4401, 0.7845], ["O", 0.6793, 0.8545, 0.9616], ["O", 0.8496, 0.6848, 0.6637], ["O", 0.9762, 0.4549, 0.732], ["Zr", 0.5707, 0.8294, 0.872], ["Ga", 0.7401, 0.6947, 0.7468], ["Zr", 0.7855, 0.3326, 0.7638], ["O", 0.9805, 0.2224, 0.7096], ["O", 0.8717, 0.5211, 0.7866], ["O", 0.8791, 0.6548, 0.7324], ["O", 0.6759, 0.3217, 0.6632], ["Zr", 0.4022, 0.3361, 0.8662], ["Ga", 0.766, 0.8752, 0.804], ["O", 0.3296, 0.1714, 0.6642], ["O", 0.399, 0.2791, 0.7163], ["O", 0.8199, 0.164, 0.6621], ["O", 0.1632, 0.5767, 0.7813], ["Zr", 0.4747, 0.1641, 0.8047], ["O", 0.3674, 0.3941, 0.9092], ["Ga", 0.0904, 0.3382, 0.8761], ["Ga", 0.3513, 0.863, 0.8353], ["O", 0.4544, 0.6977, 0.9088], ["O", 0.3923, 0.9432, 0.7974], ["Zr", 0.8612, 0.0109, 0.9287], ["O", 0.3954, 0.1595, 0.8472], ["O", 0.8247, 0.6648, 0.9639], ["O", 0.5809, 0.3727, 0.7798], ["O", 0.6618, 0.3422, 0.9616], ["Zr", 0.9875, 0.8056, 0.6971], ["Zr", 0.1039, 0.3802, 0.7527], ["O", 0.425, 0.7672, 0.7225], ["O", 0.5339, 0.4887, 0.8395], ["Zr", 0.4915, 0.3365, 0.94], ["O", 0.6861, 0.0349, 0.7234], ["O", 0.7212, 0.8568, 0.8442], ["O", 0.1478, 0.4823, 0.9065], ["O", 0.904, 0.8768, 0.9078], ["O", 0.9922, 0.494, 0.6632], ["O", 0.9811, 0.1944, 0.9034], ["O", 0.4976, 0.9845, 0.9601], ["Zr", 0.9835, 0.7855, 0.9365], ["Zr", 0.7174, 0.5281, 0.8165], ["O", 0.994, 0.6399, 0.9106], ["O", 0.3509, 0.6714, 0.9618], ["O", 0.6982, 0.303, 0.7197], ["O", 0.9883, 0.5015, 0.9643], ["O", 0.9428, 0.0036, 0.7892], ["Zr", 0.323, 0.839, 0.6933], ["O", 0.6673, 0.9692, 0.9078], ["O", 0.9288, 0.2755, 0.777]]}, "structure_after_r2scan": {"lattice_angstrom": [[9.228, 5.328, 0.0], [-9.228, 5.328, 0.0], [0.0, 0.0, 43.771]], "sites_fractional": [["Si", 0.9994, 0.4987, 0.626], ["Si", 0.165, 0.8335, 0.6258], ["Si", 0.0002, 0.0002, 0.6272], ["Si", 0.1671, 0.3306, 0.6258], ["Si", 0.3341, 0.6656, 0.6267], ["Si", 0.3318, 0.1657, 0.6264], ["Si", 0.5003, 0.5008, 0.6269], ["Si", 0.6657, 0.8332, 0.6275], ["Si", 0.497, 0.0003, 0.6258], ["Si", 0.6689, 0.3319, 0.626], ["Si", 0.8344, 0.6675, 0.6268], ["Si", 0.831, 0.1638, 0.6247], ["C", 0.167, 0.6662, 0.6126], ["C", 0.3316, 0.9997, 0.6116], ["C", 0.166, 0.1643, 0.6117], ["C", 0.3333, 0.4998, 0.6121], ["C", 0.4996, 0.8336, 0.6126], ["C", 0.5008, 0.3332, 0.6129], ["C", 0.667, 0.6672, 0.6127], ["C", 0.8331, 0.9981, 0.6122], ["C", 0.665, 0.1646, 0.6113], ["C", 0.8334, 0.5002, 0.6121], ["C", 0.9998, 0.8342, 0.612], ["C", 0.9995, 0.3319, 0.6118], ["Si", 0.1668, 0.6664, 0.5689], ["Si", 0.3327, 1.0, 0.5686], ["Si", 0.1663, 0.1656, 0.5687], ["Si", 0.3334, 0.5002, 0.5689], ["Si", 0.5, 0.8333, 0.569], ["Si", 0.5001, 0.3334, 0.5691], ["Si", 0.6668, 0.6669, 0.5692], ["Si", 0.8333, 0.9992, 0.5688], ["Si", 0.666, 0.166, 0.5684], ["Si", 0.8331, 0.5, 0.5688], ["Si", 1.0, 0.8339, 0.5688], ["Si", 1.0, 0.3331, 0.5686], ["C", 0.1667, 0.5, 0.5543], ["C", 0.3333, 0.8333, 0.5543], ["C", 0.1667, 1.0, 0.5543], ["C", 0.3333, 0.3333, 0.5543], ["C", 0.5, 0.6667, 0.5543], ["C", 0.5, 0.1667, 0.5543], ["C", 0.6667, 0.5, 0.5543], ["C", 0.8333, 0.8333, 0.5543], ["C", 0.6667, 1.0, 0.5543], ["C", 0.8333, 0.3333, 0.5543], ["C", 0.0, 0.6667, 0.5543], ["C", 0.0, 0.1667, 0.5543], ["Si", 0.1667, 0.5, 0.511], ["Si", 0.3333, 0.8333, 0.511], ["Si", 0.1667, 1.0, 0.511], ["Si", 0.3333, 0.3333, 0.511], ["Si", 0.5, 0.6667, 0.511], ["Si", 0.5, 0.1667, 0.511], ["Si", 0.6667, 0.5, 0.511], ["Si", 0.8333, 0.8333, 0.511], ["Si", 0.6667, 1.0, 0.511], ["Si", 0.8333, 0.3333, 0.511], ["Si", 0.0, 0.6667, 0.511], ["Si", 0.0, 0.1667, 0.511], ["C", 0.1667, 0.6667, 0.4966], ["C", 0.3333, 0.0, 0.4966], ["C", 0.1667, 0.1667, 0.4966], ["C", 0.3333, 0.5, 0.4966], ["C", 0.5, 0.8333, 0.4966], ["C", 0.5, 0.3333, 0.4966], ["C", 0.6667, 0.6667, 0.4966], ["C", 0.8333, 0.0, 0.4966], ["C", 0.6667, 0.1667, 0.4966], ["C", 0.8333, 0.5, 0.4966], ["C", 0.0, 0.8333, 0.4966], ["C", 0.0, 0.3333, 0.4966], ["Si", 0.1667, 0.6667, 0.4535], ["Si", 0.3333, 0.0, 0.4535], ["Si", 0.1667, 0.1667, 0.4535], ["Si", 0.3333, 0.5, 0.4535], ["Si", 0.5, 0.8333, 0.4535], ["Si", 0.5, 0.3333, 0.4535], ["Si", 0.6667, 0.6667, 0.4535], ["Si", 0.8333, 0.0, 0.4535], ["Si", 0.6667, 0.1667, 0.4535], ["Si", 0.8333, 0.5, 0.4535], ["Si", 0.0, 0.8333, 0.4535], ["Si", 0.0, 0.3333, 0.4535], ["C", 1.0, 0.5, 0.4393], ["C", 0.1667, 0.8333, 0.4393], ["C", 0.0, 0.0, 0.4393], ["C", 0.1667, 0.3333, 0.4393], ["C", 0.3333, 0.6667, 0.4393], ["C", 0.3333, 0.1667, 0.4393], ["C", 0.5, 0.5, 0.4393], ["C", 0.6667, 0.8333, 0.4393], ["C", 0.5, 1.0, 0.4393], ["C", 0.6667, 0.3333, 0.4393], ["C", 0.8333, 0.6667, 0.4393], ["C", 0.8333, 0.1667, 0.4393], ["Si", 1.0, 0.5, 0.396], ["Si", 0.1667, 0.8333, 0.396], ["Si", 0.0, 0.0, 0.396], ["Si", 0.1667, 0.3333, 0.396], ["Si", 0.3333, 0.6667, 0.396], ["Si", 0.3333, 0.1667, 0.396], ["Si", 0.5, 0.5, 0.396], ["Si", 0.6667, 0.8333, 0.396], ["Si", 0.5, 1.0, 0.396], ["Si", 0.6667, 0.3333, 0.396], ["Si", 0.8333, 0.6667, 0.396], ["Si", 0.8333, 0.1667, 0.396], ["C", 0.1667, 0.6667, 0.3816], ["C", 0.3333, 0.0, 0.3816], ["C", 0.1667, 0.1667, 0.3816], ["C", 0.3333, 0.5, 0.3816], ["C", 0.5, 0.8333, 0.3816], ["C", 0.5, 0.3333, 0.3816], ["C", 0.6667, 0.6667, 0.3816], ["C", 0.8333, 0.0, 0.3816], ["C", 0.6667, 0.1667, 0.3816], ["C", 0.8333, 0.5, 0.3816], ["C", 0.0, 0.8333, 0.3816], ["C", 0.0, 0.3333, 0.3816], ["H", 0.1667, 0.6667, 0.3571], ["H", 0.3333, 0.0, 0.3571], ["H", 0.1667, 0.1667, 0.3571], ["H", 0.3333, 0.5, 0.3571], ["H", 0.5, 0.8333, 0.3571], ["H", 0.5, 0.3333, 0.3571], ["H", 0.6667, 0.6667, 0.3571], ["H", 0.8333, 0.0, 0.3571], ["H", 0.6667, 0.1667, 0.3571], ["H", 0.8333, 0.5, 0.3571], ["H", 0.0, 0.8333, 0.3571], ["H", 0.0, 0.3333, 0.3571], ["Si", 0.999, 0.5021, 0.0012], ["Si", 0.1665, 0.8353, 0.9996], ["Si", 0.9992, 0.9976, 0.9995], ["Si", 0.1674, 0.3383, 0.9985], ["Si", 0.3337, 0.665, 0.0004], ["Si", 0.3322, 0.1651, 0.0001], ["Si", 0.498, 0.5006, 0.0001], ["Si", 0.6694, 0.8372, 0.9997], ["Si", 0.4987, 0.9976, 0.9982], ["Si", 0.6679, 0.3348, 0.0], ["Si", 0.8324, 0.6651, 0.0005], ["Si", 0.8367, 0.1685, 0.9994], ["C", 0.1682, 0.6684, 0.0138], ["C", 0.3345, 0.0003, 0.0138], ["C", 0.1657, 0.1681, 0.0127], ["C", 0.3328, 0.4997, 0.0146], ["C", 0.5006, 0.8332, 0.0139], ["C", 0.4998, 0.334, 0.0142], ["C", 0.6659, 0.668, 0.0134], ["C", 0.8349, 0.0017, 0.014], ["C", 0.6671, 0.1658, 0.0126], ["C", 0.8324, 0.5, 0.0151], ["C", 0.9993, 0.8329, 0.0147], ["C", 0.0007, 0.3347, 0.0143], ["Si", 0.1671, 0.6671, 0.0573], ["Si", 0.3337, 0.9999, 0.0571], ["Si", 0.1662, 0.167, 0.0568], ["Si", 0.3329, 0.4995, 0.0575], ["Si", 0.5001, 0.8334, 0.0572], ["Si", 0.4999, 0.3335, 0.0574], ["Si", 0.6663, 0.6669, 0.0572], ["Si", 0.8336, 0.0002, 0.0573], ["Si", 0.6666, 0.1662, 0.0568], ["Si", 0.833, 0.4999, 0.0578], ["Si", 0.9999, 0.8333, 0.0575], ["Si", 0.0001, 0.3332, 0.0574], ["C", 0.1667, 0.5, 0.0718], ["C", 0.3333, 0.8333, 0.0718], ["C", 0.1667, 1.0, 0.0718], ["C", 0.3333, 0.3333, 0.0718], ["C", 0.5, 0.6667, 0.0718], ["C", 0.5, 0.1667, 0.0718], ["C", 0.6667, 0.5, 0.0718], ["C", 0.8333, 0.8333, 0.0718], ["C", 0.6667, 1.0, 0.0718], ["C", 0.8333, 0.3333, 0.0718], ["C", 0.0, 0.6667, 0.0718], ["C", 0.0, 0.1667, 0.0718], ["Si", 0.1667, 0.5, 0.115], ["Si", 0.3333, 0.8333, 0.115], ["Si", 0.1667, 1.0, 0.115], ["Si", 0.3333, 0.3333, 0.115], ["Si", 0.5, 0.6667, 0.115], ["Si", 0.5, 0.1667, 0.115], ["Si", 0.6667, 0.5, 0.115], ["Si", 0.8333, 0.8333, 0.115], ["Si", 0.6667, 1.0, 0.115], ["Si", 0.8333, 0.3333, 0.115], ["Si", 0.0, 0.6667, 0.115], ["Si", 0.0, 0.1667, 0.115], ["C", 0.1667, 0.6667, 0.1295], ["C", 0.3333, 0.0, 0.1295], ["C", 0.1667, 0.1667, 0.1295], ["C", 0.3333, 0.5, 0.1295], ["C", 0.5, 0.8333, 0.1295], ["C", 0.5, 0.3333, 0.1295], ["C", 0.6667, 0.6667, 0.1295], ["C", 0.8333, 0.0, 0.1295], ["C", 0.6667, 0.1667, 0.1295], ["C", 0.8333, 0.5, 0.1295], ["C", 0.0, 0.8333, 0.1295], ["C", 0.0, 0.3333, 0.1295], ["Si", 0.1667, 0.6667, 0.1726], ["Si", 0.3333, 0.0, 0.1726], ["Si", 0.1667, 0.1667, 0.1726], ["Si", 0.3333, 0.5, 0.1726], ["Si", 0.5, 0.8333, 0.1726], ["Si", 0.5, 0.3333, 0.1726], ["Si", 0.6667, 0.6667, 0.1726], ["Si", 0.8333, 0.0, 0.1726], ["Si", 0.6667, 0.1667, 0.1726], ["Si", 0.8333, 0.5, 0.1726], ["Si", 0.0, 0.8333, 0.1726], ["Si", 0.0, 0.3333, 0.1726], ["C", 1.0, 0.5, 0.1868], ["C", 0.1667, 0.8333, 0.1868], ["C", 0.0, 0.0, 0.1868], ["C", 0.1667, 0.3333, 0.1868], ["C", 0.3333, 0.6667, 0.1868], ["C", 0.3333, 0.1667, 0.1868], ["C", 0.5, 0.5, 0.1868], ["C", 0.6667, 0.8333, 0.1868], ["C", 0.5, 1.0, 0.1868], ["C", 0.6667, 0.3333, 0.1868], ["C", 0.8333, 0.6667, 0.1868], ["C", 0.8333, 0.1667, 0.1868], ["Si", 1.0, 0.5, 0.2301], ["Si", 0.1667, 0.8333, 0.2301], ["Si", 0.0, 0.0, 0.2301], ["Si", 0.1667, 0.3333, 0.2301], ["Si", 0.3333, 0.6667, 0.2301], ["Si", 0.3333, 0.1667, 0.2301], ["Si", 0.5, 0.5, 0.2301], ["Si", 0.6667, 0.8333, 0.2301], ["Si", 0.5, 1.0, 0.2301], ["Si", 0.6667, 0.3333, 0.2301], ["Si", 0.8333, 0.6667, 0.2301], ["Si", 0.8333, 0.1667, 0.2301], ["C", 0.1667, 0.6667, 0.2445], ["C", 0.3333, 0.0, 0.2445], ["C", 0.1667, 0.1667, 0.2445], ["C", 0.3333, 0.5, 0.2445], ["C", 0.5, 0.8333, 0.2445], ["C", 0.5, 0.3333, 0.2445], ["C", 0.6667, 0.6667, 0.2445], ["C", 0.8333, 0.0, 0.2445], ["C", 0.6667, 0.1667, 0.2445], ["C", 0.8333, 0.5, 0.2445], ["C", 0.0, 0.8333, 0.2445], ["C", 0.0, 0.3333, 0.2445], ["H", 0.1667, 0.6667, 0.2689], ["H", 0.3333, 0.0, 0.2689], ["H", 0.1667, 0.1667, 0.2689], ["H", 0.3333, 0.5, 0.2689], ["H", 0.5, 0.8333, 0.2689], ["H", 0.5, 0.3333, 0.2689], ["H", 0.6667, 0.6667, 0.2689], ["H", 0.8333, 0.0, 0.2689], ["H", 0.6667, 0.1667, 0.2689], ["H", 0.8333, 0.5, 0.2689], ["H", 0.0, 0.8333, 0.2689], ["H", 0.0, 0.3333, 0.2689], ["Zr", 0.4085, 0.3523, 0.7595], ["Zr", 0.8794, 0.3309, 0.6919], ["O", 0.6259, 0.1236, 0.7776], ["O", 0.1143, 0.9915, 0.7176], ["O", 0.498, 0.5085, 0.6642], ["Zr", 0.0512, 0.6451, 0.7599], ["O", 0.1803, 0.2173, 0.7474], ["O", 0.7536, 0.6809, 0.7898], ["O", 0.6306, 0.8437, 0.7783], ["O", 0.1576, 0.8396, 0.9628], ["Zr", 0.6589, 0.1819, 0.8781], ["Zr", 0.5087, 0.1843, 0.6943], ["O", 0.5347, 0.2499, 0.8982], ["O", 0.0463, 0.4013, 0.8474], ["O", 0.4183, 0.6875, 0.8381], ["Zr", 0.4505, 0.5956, 0.6993], ["O", 0.5544, 0.5574, 0.7365], ["Zr", 0.1885, 0.2037, 0.697], ["O", 0.9998, 0.0024, 0.6657], ["O", 0.4225, 0.005, 0.7213], ["O", 0.8545, 0.3428, 0.8962], ["O", 0.3436, 0.6739, 0.6649], ["O", 0.3242, 0.1443, 0.7805], ["Zr", 0.9851, 0.3602, 0.9345], ["O", 0.2495, 0.3463, 0.851], ["Zr", 0.1161, 0.0099, 0.7656], ["O", 0.1718, 0.3199, 0.6624], ["O", 0.5055, 0.9626, 0.8578], ["O", 0.1069, 0.8273, 0.7787], ["O", 0.6649, 0.2653, 0.8377], ["O", 0.4845, 0.4911, 0.9621], ["Zr", 0.2356, 0.51, 0.8212], ["O", 0.9865, 0.9818, 0.9619], ["Zr", 0.0064, 0.5576, 0.8695], ["O", 0.1421, 0.7371, 0.7177], ["Ga", 0.3369, 0.5128, 0.9327], ["O", 0.3377, 0.168, 0.9625], ["O", 0.8596, 0.5823, 0.8504], ["O", 0.4813, 0.0041, 0.6637], ["O", 0.175, 0.6818, 0.8412], ["O", 0.165, 0.8335, 0.6637], ["Zr", 0.815, 0.9937, 0.6954], ["O", 0.8572, 0.1746, 0.9612], ["O", 0.6668, 0.841, 0.6652], ["O", 0.8228, 0.835, 0.7193], ["O", 0.1694, 0.3635, 0.9608], ["Ga", 0.5011, 0.8291, 0.9433], ["O", 0.2761, 0.437, 0.7165], ["Zr", 0.5368, 0.9256, 0.7555], ["O", 0.2959, 0.4178, 0.7868], ["O", 0.6748, 0.856, 0.9614], ["O", 0.8499, 0.6778, 0.6639], ["O", 0.9798, 0.4368, 0.7323], ["Zr", 0.5804, 0.8228, 0.8706], ["Ga", 0.7424, 0.6815, 0.747], ["Zr", 0.7893, 0.3083, 0.7635], ["O", 0.9871, 0.2076, 0.7099], ["O", 0.8755, 0.4955, 0.7869], ["O", 0.8814, 0.6398, 0.7328], ["O", 0.677, 0.3177, 0.6635], ["Zr", 0.4146, 0.3177, 0.8656], ["Ga", 0.776, 0.8629, 0.8033], ["O", 0.3318, 0.1651, 0.6643], ["O", 0.4045, 0.2694, 0.7169], ["O", 0.8234, 0.1573, 0.6625], ["O", 0.167, 0.5579, 0.7804], ["Zr", 0.4764, 0.1378, 0.8066], ["O", 0.3844, 0.3881, 0.909], ["Ga", 0.1081, 0.3213, 0.8777], ["Ga", 0.3548, 0.8274, 0.8323], ["O", 0.4754, 0.7056, 0.9106], ["O", 0.395, 0.9183, 0.796], ["Zr", 0.8546, 0.0033, 0.9287], ["O", 0.3669, 0.1373, 0.8441], ["O", 0.8318, 0.6607, 0.9632], ["O", 0.5829, 0.3515, 0.7832], ["O", 0.6629, 0.3398, 0.9626], ["Zr", 0.9895, 0.7901, 0.6972], ["Zr", 0.1098, 0.3626, 0.7532], ["O", 0.4285, 0.7553, 0.7223], ["O", 0.5539, 0.4759, 0.8416], ["Zr", 0.4935, 0.3199, 0.9394], ["O", 0.6963, 0.0246, 0.7242], ["O", 0.736, 0.8587, 0.8437], ["O", 0.1678, 0.475, 0.9069], ["O", 0.8827, 0.8598, 0.9084], ["O", 0.9936, 0.4895, 0.6636], ["O", 0.9987, 0.1858, 0.9063], ["O", 0.4949, 0.9815, 0.9606], ["Zr", 0.9878, 0.7838, 0.9352], ["Zr", 0.7255, 0.511, 0.8161], ["O", 0.033, 0.6692, 0.9067], ["O", 0.3483, 0.6627, 0.9624], ["O", 0.7022, 0.2856, 0.7196], ["O", 0.9917, 0.4987, 0.964], ["O", 0.9546, 0.9877, 0.7892], ["Zr", 0.3262, 0.8289, 0.6932], ["O", 0.6855, 0.0028, 0.9012], ["O", 0.9337, 0.2553, 0.7771]]}, "definitions": "The barrier for holes is the channel's valence edge less the insulator's, and that for electrons is the insulator's conduction edge less the channel's. By our own rule, the glass's valence edge passes over one filled level for every 20 anions, which in oxides usually puts it 0.2 to 0.7 eV under the highest, and with nitrogen can put it further. Its conduction edge passes over up to as many empty levels that are spread over fewer than ten atoms.", "run_times": ["r²SCAN and HSE06 on the channel's crystal (8 atoms): 8 s on 16 vCPUs (Intel Xeon).", "melt, quench and vibrations of the glass with PET-MAD, 6 runs (116 atoms): 1,118 to 2,377 s each on 4 vCPUs (AMD EPYC, Intel Xeon).", "r²SCAN relaxation of the glass in the DFT code, 6 runs (116 atoms): 289 to 874 s each on 16 vCPUs (AMD EPYC, Intel Xeon).", "levels of the glass in the DFT code, once with HSE06 and twice with dielectric-dependent PBE0, 6 runs (116 atoms): 383 to 644 s each on 16 vCPUs (AMD EPYC, Intel Xeon).", "melt and quench of the insulator on the channel with PET-MAD, 10 runs (267 atoms): 562 to 1,664 s each on 16 vCPUs (AMD EPYC, Intel Xeon).", "r²SCAN relaxation of the stack in the DFT code, 10 runs (363 atoms): 187 to 596 s each on 16 vCPUs (AMD EPYC, Intel Xeon)."]}